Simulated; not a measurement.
{"formula": "Y2Rh5ZnGa2", "space_group": "P4/mbm", "property": "electric field gradients and quadrupole couplings", "method": {"name": "r²SCAN", "program": "dft", "known_error": "In our tests on 74 crystals, 83 quadrupole couplings of various elements lay typically 10% from the measured ones, and within 25% four times in five, though small ones can be far off."}, "notes": ["The gradients are for atoms at rest. Vzz is the tensor's principal value of largest size. A coupling is the size of eQVzz/h, for the isotope's tabulated quadrupole moment Q (Stone, IAEA, INDC(NDS)-0833, 2021). A site's number counts its element's sites in the structure's order."], "caution": "Some of these results are doubtful; see the notes after them.", "values": {"sites": {"Y": {"Vzz_1e21_V_per_m2": -5.43, "asymmetry": 0.65}, "Rh1": {"Vzz_1e21_V_per_m2": -7.13, "asymmetry": 0.25}, "Rh2": {"Vzz_1e21_V_per_m2": -3.16, "asymmetry": 0.59}, "Zn": {"Vzz_1e21_V_per_m2": 0.41, "asymmetry": 0.0, "isotope": "67Zn", "quadrupole_coupling_size_MHz": 1.2, "highest_NQR_line_MHz": 0.36}, "Ga": {"Vzz_1e21_V_per_m2": -2.86, "asymmetry": 0.35, "Vzz_axis": "along c", "isotope": "69Ga", "quadrupole_coupling_size_MHz": 11.8, "highest_NQR_line_MHz": 6.03}}}, "structure": {"cell": {"a": 9.733, "c": 3.466}, "sites": [["Y", "4g", 0.1729, 0.6729, 0], ["Rh", "2c", 0, 0.5, 0.5], ["Rh", "8j", 0.066, 0.2016, 0.5], ["Zn", "2a", 0, 0, 0], ["Ga", "4g", 0.3733, 0.8733, 0]], "relaxed_in": "r²SCAN", "starting_structure": "a calculated one from the Alexandria database"}, "ground_state": {"method": "r²SCAN", "program": "dft", "energy_above_hull_meV_per_atom": 53, "magnetic_order": "none"}, "notes_on_the_results": {"notes": ["By Löwdin's projections, Ga's p orbital along the axis of Vzz holds 0.78 electrons, and the two across it 0.81 each on average. These counts move charge from anions to cations, so they compare only between sites with like neighbours, and to about 0.03 electron. In our tests an imbalance of under 0.2 electron followed the gradient poorly.", "At Y, Rh1, Rh2 and Zn, a coarser mesh of k-points may change the gradient by up to a quarter, or by 0.04 × 10²¹ V/m² where it is small."]}, "run_times": {"this_property": ["r²SCAN single point with electric field gradients, 2 runs (20 atoms): 10 s (288 k-points) and 19 s (576 k-points) on 16 vCPUs (AMD EPYC).", "r²SCAN single point (20 atoms, 288 k-points): 23 s on 16 vCPUs (Intel Xeon).", "Together these used 14 vCPU-minutes."]}}